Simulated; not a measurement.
{"formula": "CoSi2", "space_group": "Cmce", "property": "surface energy and work function", "of": {"face": "(0 0 1)", "termination": "half a plane of Si, with Si at 0.48 Å beneath it as cut"}, "method": {"name": "r²SCAN on a slab", "program": "dft", "known_error": "In our r²SCAN tests, work functions were 0.2 eV too low on average and up to 0.7 (37 faces of 16 crystals), and five elements' mean surface energies within 21% of measurement; compounds' are untested."}, "notes": ["The slab has no spin, so any moment that Co would take up at the face is left out.", "The surface stress is rough: in our test on one face of a metal, it went from 0.8 to 1.9 N/m with the mesh and the thickness.", "The cut leaves half of one plane on each side, and a face that ends in a whole plane can have very different values.", "The cut breaks 29.1 Co–Si (2.31 to 2.35 Å) and 21.8 Si–Si (2.66 to 2.67 Å) bonds per nm², for the two new faces together.", "The slab is bare and stoichiometric. A learned potential (PET-OMat) chose its cut and starting positions, from which r²SCAN relaxed it. A reconstruction may have been missed, and no other thickness was tried.", "The remaining notes are on the crystal's structure and ground state.", "r²SCAN puts the magnetic metals Cr, Fe and Co too low in energy beside many of their compounds, so one that has been made can seem unstable, most of all where that element is among its competing phases."], "values": {"surface_energy_J_per_m2": 2.39, "work_function_eV": 4.72, "tensile_surface_stress_averaged_over_directions_N_per_m": -0.1, "outer_atoms_move_out_from_slab_middle_A": {"Si": -0.25}}, "measured": ["Measured on CoSi2 (Fm-3m): work function 4.4 eV (approximate mid-value of reported values).", "Measured on CoSi2 (Fm-3m): work function 4.4 eV."], "structure": {"cell": {"a": 10.325, "b": 5.329, "c": 5.329}, "sites": [["Co", "8d", 0.1187, 0, 0], ["Si", "8e", 0.25, 0.2459, 0.25], ["Si", "8f", 0, 0.1594, 0.3405]], "relaxed_in": "r²SCAN", "starting_structure": "a calculated one from the Alexandria database", "slab": {"atoms": 48, "thickness_A": 10.7, "surface_cell": {"a": 5.33, "b": 10.33, "gamma": 90.0}}}, "ground_state": {"method": "r²SCAN", "program": "dft", "energy_above_hull_meV_per_atom": 61, "magnetic_order": "none"}, "notes_on_the_results": {"notes": ["Another cut of this face gives 2.32 J/m², as the mean of its two sides.", "Another cut of this face gives 2.34 J/m², as the mean of its two sides.", "The remaining notes are on the crystal's structure and ground state.", "The crystal lies 61 meV per atom above another structure of this formula, a measured one (COD 1008148) in space group Fm-3m."]}, "run_times": {"this_property": ["The learned potential PET-OMat, first guess at the structure, which DFT may not use (12 atoms): 13 s on 4 vCPUs (AMD EPYC).", "The learned potential PET-OMat, screening and relaxations of candidate slabs, 4 runs (at most 112 atoms): from 50 s (1 face) to 6.9 min (14 faces) on 16 vCPUs (AMD EPYC), summing to 10 min.", "r²SCAN relaxation in a fixed cell, 6 runs (cell with vacuum): from 24 s (24 atoms, 49 k-points, 5 steps) to 73 s (48 atoms, 28 k-points, 5 steps) on 16 vCPUs (AMD EPYC), summing to 4.5 min.", "r²SCAN single point, 11 runs: from 13 s (12 atoms, 1,573 k-points) to 64 s (48 atoms, 66 k-points, cell with vacuum) on 16 vCPUs (AMD EPYC), summing to 6.4 min.", "Together these used 5.7 vCPU-hours.", "These runs were for 6 cuts of its faces together."]}}